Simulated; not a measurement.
{"formula": "Ta2Sb2S7", "space_group": "Imm2", "property": "point defect", "of": {"defect": "O on S's site", "site": ["S", "4d", 0, 0.1147, 0.8477]}, "method": {"name": "HSE06 supercell at one k-point, with the atoms held where r²SCAN+rVV10 left them after a search in PBEsol, and corrected for its size", "program": "VASP 6.6.1, with our DFT code for the band gap and the permittivities, and pydefect 0.10.1 for the correction"}, "notes": ["Charges from +2 to −2 were calculated, in a supercell of 55 atoms whose images lie 12.2 Å apart. There, at one mean-value k-point, away from Γ, VASP relaxed 17 defect structures with PBEsol, and then, with r²SCAN+rVV10, the best at each charge that the defect held. A relaxation stops, often at its first step in the second functional, once it is predicted to gain under 4 meV more in the first or 8 meV in the second, and that gain is counted. One that runs out of steps may have up to 50 meV left. The size correction (after Kumagai and Oba) uses a static permittivity of 10 to 81 by axis. Of three sites it is on the one that is lowest at a charge of 0, by 0.18 and 0.40 eV in PBEsol. Its other charges were started only there, and on another site its levels may differ. Of the four sites that S has, only three were calculated.", "An electron that might trap itself beside it wasn't sought. Only the nearest neighbours are listed, so longer bonds may be left out."], "caution": "The crystal's structure or ground state is in some doubt; see the notes after the results.", "structure": {"cell": {"a": 3.467, "b": 13.276, "c": 12.176}, "sites": [["Ta", "2a", 0, 0, 0], ["Ta", "2b", 0, 0.5, 0.2583], ["Sb", "4d", 0, 0.2009, 0.5314], ["S", "2a", 0, 0, 0.6011], ["S", "4d", 0, 0.1147, 0.8477], ["S", "4d", 0, 0.3072, 0.1767], ["S", "4d", 0, 0.3909, 0.5844]], "relaxed_in": "r²SCAN+rVV10", "starting_structure": "a calculated one from the Alexandria database"}, "values": {"host_band_gap_eV": 0.65, "stable_charges": [0], "transition_levels": []}, "ground_state": {"method": "r²SCAN+rVV10", "program": "our DFT code", "energy_above_hull_meV_per_atom": 108, "magnetic_order": "none"}, "notes_on_the_results": {"notes": ["VASP then ran HSE06 on three of the defect's structures and on the perfect cell, with the atoms held. Those are the states that were stable in r²SCAN or might become so, and the hybrid hasn't tested any other charge. The valence-band top is the perfect cell's highest level, moved by r²SCAN's step from its k-point to the true top, and the gap of 0.7 eV is HSE06's by our DFT code. These values leave out spin–orbit coupling, which narrows the ground state's gap by 0.02 eV.", "The defect is neutral at every Fermi level, with no level found in the gap. No positive state was found to be stable in the gap (though +1 misses by under 0.01 eV). No negative state was found to be stable in the gap.", "Counting from the valence-band top, the study from r²SCAN+rVV10's energies, in the same gap, has (+1/0) at 0.01 eV.", "At a charge of 0, it has 3 Ta at 2.03 to 2.15 Å and 2 S at 2.90 Å, where S had 3 Ta at 2.40 to 2.55 Å and 2 S at 2.90 Å, and lies 0.6 Å off the site.", "The remaining notes are on the crystal's structure and ground state.", "In r²SCAN+rVV10, a gap as narrow as this crystal's is often half the real one, or less."], "on_the_method": {"known_error": "This sort of defect wasn't checked systematically, but donors' levels deeper than 0.1 eV were 0.3 eV from measured ones on average, and anion vacancies' 0.5 eV."}}, "run_times": {"this_property": ["Our DFT code, r²SCAN single point, 2 runs (11 atoms): 8 s (48 k-points) and 16 s (135 k-points) on 4 vCPUs (AMD EPYC).", "Our DFT code, r²SCAN single point with band energies (11 atoms, 81 k-points, bands at 102 k-points): 15 s on 16 vCPUs (AMD EPYC).", "Our DFT code, r²SCAN single point with band energies, 2 runs (11 atoms, 81 k-points): 17 s (bands at 4 k-points) and 24 s (bands at 41 k-points) on 4 vCPUs.", "Our DFT code, HSE06 single point with band energies (11 atoms, 81 k-points, bands at 7 k-points): 3.1 min on 16 vCPUs (Intel Xeon).", "Our DFT code, HSE06 single point (11 atoms, 81 k-points): 1.7 min on 16 vCPUs (Intel Xeon).", "Our DFT code, r²SCAN DFPT Γ-point phonons, permittivity and Born charges with their ground state (11 atoms, 135 k-points, further k-points of its own for the field's response): 3.1 min on 16 vCPUs (Intel Xeon).", "Our DFT code, r²SCAN DFPT Γ-point phonons with their ground state (11 atoms, 640 k-points): 7.6 min on 16 vCPUs (Intel Xeon).", "pydefect, finite-size charge corrections, 18 runs: 2 to 3 s each on 4 vCPUs (AMD EPYC), summing to 45 s.", "Its runs, timed or not, include those on the perfect crystal, and the semilocal search for the defect's structures."]}}